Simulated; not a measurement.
{"formula": "Sr2Pd4CuGe3", "space_group": "P-4m2", "property": "Bader charges", "method": {"name": "r²SCAN, with Bader's analysis of the density", "program": "our DFT code", "known_error": "In our tests on over 100 crystals, our DFT code's and VASP's mean charges of an element differed by 0.01 e in the median, and by about 0.3 e at most, in perchlorates, where our DFT code's match a calculation with all the electrons."}, "notes": ["Sites are numbered by element in the order of the structure's list, and are given only where an element's atoms differ by 0.05 e or more.", "A Bader charge is not an oxidation state: in a salt it's usually smaller, and in an alloy it also counts how the atoms share the space.", "Our own script averages the atoms' charges, and gives any maximum of the density on a bond between two like atoms of a non-metal or metalloid to those atoms.", "Electrons between the atoms, as in an electride, count as an atom's unless the density has a maximum there."], "structure": {"cell": {"a": 4.377, "c": 10.137}, "sites": [["Sr", "2g", 0, 0.5, 0.2561], ["Pd", "1a", 0, 0, 0], ["Pd", "1b", 0.5, 0.5, 0], ["Pd", "2g", 0, 0.5, 0.6272], ["Cu", "1c", 0.5, 0.5, 0.5], ["Ge", "1d", 0, 0, 0.5], ["Ge", "2g", 0, 0.5, 0.8752]], "relaxed_in": "r²SCAN", "starting_structure": "a calculated one from the Alexandria database"}, "values": {"mean_charges_e": {"Sr": 1.42, "Pd": -0.68, "Cu": 0.0, "Ge": -0.04}, "charges_of_unlike_sites_e": {"Pd1": -0.58, "Pd2": -0.58, "Pd3": -0.78, "Ge1": -0.08, "Ge2": -0.01}, "mean_basin_volumes_Å3": {"Sr": 18.0, "Pd": 21.5, "Cu": 15.3, "Ge": 18.9}}, "ground_state": {"method": "r²SCAN", "program": "our DFT code", "energy_above_hull_meV_per_atom": 18, "magnetic_order": "none"}, "run_times": {"this_property": ["Our DFT code, r²SCAN single point with Bader charges (10 atoms, 432 k-points): 46 s on 4 vCPUs (AMD EPYC)."]}}